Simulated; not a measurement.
{"formula": "BaLaAgSe2S", "space_group": "Cmcm", "property": "phonon spectrum", "method": {"name": "harmonic phonons by finite displacements in r²SCAN+rVV10", "program": "The DFT code for the forces and phonopy 4.13 for the interpolation, with our own scripts for the force constants and sums", "known_error": "In our tests of r²SCAN on insulators without moments, the highest optical frequency at Γ, without any longitudinal shift, was typically 1.3% from the measured one (91 crystals) and the entropy at 298 K 1.2% (62), with nine in ten within about 6 and 4%, but one soft polar mode was 30% too low."}, "notes": ["The force constants are from frozen waves at 6 distinct wavevectors, on a superlattice that is at least 8 Å across.", "The LO–TO splitting is from Born charges and ε∞ found by perturbation theory with r²SCAN.", "On a superlattice under 10 Å across the displacements may be off by 5% or more, since it has few of the long waves on which they rest.", "The sums over the modes are given whether or not the crystal survives to each temperature, and leave out anharmonicity and thermal expansion.", "An instability between the calculated wavevectors could be missed, as could a weak one to a uniform strain.", "The Debye temperature is that of a Debye spectrum with the same mean frequency, and can lie far from the usual one, which rests on the sound waves.", "The dispersion's lines are in the reciprocal axes of the conventional cell, and run from Γ up to the wave that doubles the primitive cell. A point with * is interpolated, which is least sure for the lowest branches, and can make a real mode imaginary. At ζ = 0 the longitudinal modes have their shift for that direction. On a superlattice under 10 Å across, a low mode with * can be off by half or more, as one was in our test of HfVGe.", "Wavevectors q are in the reciprocal axes of the conventional cell. After ≡ comes the shortest equivalent one.", "The remaining notes are on the crystal's structure and ground state.", "r²SCAN+rVV10 puts Cu's and Ag's filled d levels too high, so such a compound's gap is typically 0.6 to 1.1 eV too narrow, and can close."], "values": {"has_imaginary_modes": false, "highest_frequency_cm-1": 266, "optical_frequencies_at_gamma_cm-1": [54, 56, 58, 59, 68, 69, 73, 75, 78, 80, 81, 91, 95, 101, 119, 122, 123, 125, 129, 130, 134, 141, 164, 166, 167, 172, 173, 217, 219, 220, 220, 222, 265], "frequencies_at_zone_boundary_cm-1": {"q = (1, 0, 0) ≡ (0, 1, 0)": [29, 41, 45, 54, 57, 58, 58, 59, 63, 66, 72, 74, 79, 85, 92, 97, 98, 115, 120, 126, 129, 130, 130, 136, 149, 160, 163, 164, 180, 182, 217, 220, 221, 230, 238, 261], "q = (0, 0, 1/2)": [30, 30, 33, 33, 51, 51, 68, 68, 71, 71, 76, 76, 84, 84, 96, 96, 109, 109, 120, 120, 127, 127, 134, 134, 161, 161, 169, 169, 171, 171, 218, 218, 220, 220, 266, 266], "q = (1, 0, 1/2) ≡ (0, 1, 1/2)": [39, 39, 52, 52, 56, 56, 59, 59, 66, 66, 76, 76, 82, 82, 87, 87, 115, 115, 118, 118, 128, 128, 138, 138, 149, 149, 161, 161, 183, 183, 218, 218, 227, 227, 254, 254], "q = (1/2, 1/2, 1/2)": [56, 56, 64, 64, 67, 67, 71, 71, 74, 74, 80, 80, 93, 93, 103, 103, 115, 115, 122, 122, 133, 133, 140, 140, 147, 147, 163, 163, 173, 173, 216, 216, 240, 240, 248, 248], "q = (1/2, 1/2, 0)": [56, 58, 59, 65, 66, 68, 71, 72, 73, 74, 81, 81, 84, 91, 101, 105, 108, 115, 125, 132, 132, 135, 136, 137, 145, 155, 163, 165, 169, 175, 216, 217, 219, 246, 252, 254]}, "dispersion_cm-1": {"(ζ, 0, 0)": {"ζ = 0": [0, 0, 0, 54, 56, 58, 59, 68, 69, 73, 75, 78, 81, 81, 91, 95, 101, 119, 122, 123, 125, 130, 134, 141, 164, 166, 167, 169, 172, 173, 217, 220, 221, 222, 247, 265], "ζ = 1/2*": [57, 57, 61, 64, 65, 69, 70, 72, 73, 74, 81, 81, 84, 94, 98, 101, 113, 115, 125, 132, 132, 135, 135, 138, 144, 155, 162, 165, 170, 175, 216, 217, 219, 246, 252, 254], "ζ = 1": [29, 41, 45, 54, 57, 58, 58, 59, 63, 66, 72, 74, 79, 85, 92, 97, 98, 115, 120, 126, 129, 130, 130, 136, 149, 160, 163, 164, 180, 182, 217, 220, 221, 230, 238, 261]}, "(0, ζ, 0)": {"ζ = 0": [0, 0, 0, 54, 56, 58, 59, 68, 69, 73, 76, 78, 80, 81, 91, 95, 117, 119, 122, 124, 125, 129, 130, 134, 141, 166, 167, 172, 173, 183, 217, 219, 220, 222, 243, 265], "ζ = 1/2*": [22, 28, 39, 45, 55, 57, 61, 61, 66, 72, 72, 75, 80, 86, 89, 96, 111, 117, 121, 126, 127, 129, 129, 135, 144, 162, 163, 173, 177, 180, 217, 219, 221, 226, 241, 263], "ζ = 1": [29, 41, 45, 54, 57, 58, 58, 59, 63, 66, 72, 74, 79, 85, 92, 97, 98, 115, 120, 126, 129, 130, 130, 136, 149, 160, 163, 164, 180, 182, 217, 220, 221, 230, 238, 261]}, "(0, 0, ζ)": {"ζ = 0": [0, 0, 0, 54, 56, 58, 59, 68, 69, 73, 75, 78, 80, 86, 91, 97, 101, 119, 122, 123, 125, 129, 130, 141, 155, 164, 167, 169, 172, 173, 217, 219, 221, 222, 265, 265], "ζ = 1/4*": [15, 17, 29, 45, 46, 63, 65, 65, 69, 74, 75, 79, 80, 86, 92, 100, 100, 119, 119, 121, 126, 129, 131, 139, 157, 164, 168, 170, 171, 172, 217, 218, 220, 221, 265, 265], "ζ = 1/2": [30, 30, 33, 33, 51, 51, 68, 68, 71, 71, 76, 76, 84, 84, 96, 96, 109, 109, 120, 120, 127, 127, 134, 134, 161, 161, 169, 169, 171, 171, 218, 218, 220, 220, 266, 266]}}, "density_of_states": {"bin_width_cm-1": 20, "percent_of_modes": [0, 2, 9, 19, 12, 9, 15, 5, 11, 0, 5, 6, 6, 1]}, "mean_frequency_cm-1": 126, "mean_frequency_by_element_cm-1": {"Ag": 89, "Ba": 79, "La": 113, "Se": 126, "S": 221}, "debye_temperature_of_the_mean_frequency_K": 241, "widest_gap_cm-1": 33, "branch_groups": [{"branches": 30, "range_cm-1": [0, 183], "kinetic_energy_percent": {"Se": 40, "Ba": 20, "Ag": 20, "La": 19}}, {"branches": 6, "range_cm-1": [216, 266], "kinetic_energy_percent": {"S": 91}}], "zero_point_energy_meV_per_atom": 23.3, "vibrational_free_energy_meV_per_atom": {"50 K": 22, "100 K": 16, "200 K": -10, "298 K": -47, "600 K": -205, "1000 K": -474}, "vibrational_entropy_J_per_K_mol_atoms": {"50 K": 6.4, "100 K": 16.8, "200 K": 31.6, "298 K": 41.0, "600 K": 58.1, "1000 K": 70.7}, "isochoric_heat_capacity_J_per_K_mol_atoms": {"50 K": 11.1, "100 K": 18.8, "200 K": 23.0, "298 K": 24.0, "600 K": 24.7, "1000 K": 24.9}, "isochoric_specific_heat_at_298_K_J_per_g_K": 0.251, "mean_on_site_force_constant_N_per_m": {"Ag": 62, "Ba": 58, "La": 120, "Se": 80, "S": 96}, "rms_displacement_along_one_axis_at_298_K_Å": {"Ag": 0.118, "Ba": 0.11, "La": 0.089, "Se": 0.1, "S": 0.095}, "rms_displacement_along_one_axis_at_0_K_Å": {"Ag": 0.046, "Ba": 0.042, "La": 0.036, "Se": 0.044, "S": 0.052}, "rms_displacement_by_axis_at_298_K_Å": {"Ag": {"a": 0.123, "b": 0.123, "c": 0.107}, "Ba": {"a": 0.094, "b": 0.101, "c": 0.131}, "La": {"a": 0.08, "b": 0.102, "c": 0.083}, "Se": {"a": 0.097, "b": 0.098, "c": 0.105}, "S": {"a": 0.092, "b": 0.103, "c": 0.089}}}, "structure": {"cell": {"a": 4.343, "b": 14.02, "c": 10.804}, "sites": [["Ag", "4c", 0, 0.4732, 0.25], ["Ba", "4c", 0, 0.7399, 0.25], ["La", "4a", 0, 0, 0], ["Se", "8f", 0, 0.3567, 0.0588], ["S", "4c", 0, 0.0755, 0.25]], "relaxed_in": "r²SCAN+rVV10", "starting_structure": "a calculated one from the Open Quantum Materials Database"}, "ground_state": {"method": "r²SCAN+rVV10", "program": "dft", "energy_above_hull_meV_per_atom": 0, "magnetic_order": "none"}, "notes_on_the_results": {"notes": ["The optical frequencies at Γ are without the shift of the longitudinal modes, which takes none above the highest.", "The zone's boundary is listed only where a wave doubles the cell. The softest mode there has 35% of its kinetic energy on Ba, 32% on Se and 26% on La. Ba moves furthest."]}, "run_times": {"this_property": ["r²SCAN+rVV10 single point (12 atoms, 96 k-points): 18 s on 4 vCPUs (AMD EPYC).", "r²SCAN+rVV10 single point, 55 runs: from 13 s (12 atoms, 96 k-points) to 55 s (24 atoms, 48 k-points) on 16 vCPUs (AMD EPYC), summing to 35 min.", "r²SCAN DFPT permittivity and Born charges with their ground state (12 atoms, 48 k-points, further k-points of its own for the field's response): 38 s on 16 vCPUs (AMD EPYC).", "phonopy, phonon spectrum and thermal properties from given force constants (12 atoms): 4 s on 4 vCPUs (AMD EPYC).", "phonopy, phonon density of states from given force constants (12 atoms): 3 s on 4 vCPUs (AMD EPYC).", "phonopy, phonon dispersion from given force constants (12 atoms): 2 s on 4 vCPUs (AMD EPYC).", "Together these used 9.6 vCPU-hours."]}}